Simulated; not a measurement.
{"formula": "TaPd3Au2", "space_group": "Cmmm", "property": "Bader charges", "method": {"name": "r²SCAN, with Bader's analysis of the density", "program": "our DFT code", "known_error": "In our tests on over 100 crystals, our DFT code's and VASP's mean charges of an element differed by 0.01 e in the median, and by about 0.3 e at most, in perchlorates, where our DFT code's match a calculation with all the electrons."}, "notes": ["Sites are numbered by element in the order of the structure's list, and are given only where an element's atoms differ by 0.05 e or more.", "A Bader charge is not an oxidation state: in a salt it's usually smaller, and in an alloy it also counts how the atoms share the space.", "Our own script averages the atoms' charges, and gives any maximum of the density on a bond between two like atoms of a non-metal or metalloid to those atoms.", "Electrons between the atoms, as in an electride, count as an atom's unless the density has a maximum there.", "The values leave out spin–orbit coupling."], "values": {"mean_charges_e": {"Ta": 1.68, "Pd": -0.27, "Au": -0.44}, "charges_of_unlike_sites_e": {"Pd1": -0.37, "Pd2": -0.22}, "mean_basin_volumes_Å3": {"Ta": 12.8, "Pd": 15.6, "Au": 18.1}}, "structure": {"cell": {"a": 4.04, "b": 12.167, "c": 3.898}, "sites": [["Ta", "2a", 0, 0, 0], ["Pd", "2c", 0.5, 0, 0.5], ["Pd", "4j", 0, 0.1583, 0.5], ["Au", "4i", 0, 0.3379, 0]], "relaxed_in": "r²SCAN", "starting_structure": "a calculated one from the Alexandria database"}, "ground_state": {"method": "r²SCAN", "program": "our DFT code", "energy_above_hull_meV_per_atom": 36, "magnetic_order": "none"}, "run_times": {"this_property": ["Our DFT code, r²SCAN single point with Bader charges (6 atoms, 864 k-points): 26 s on 4 vCPUs (AMD EPYC)."]}}